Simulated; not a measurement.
{"series": "Capture at the (+1/0) level of Co_i in silicon, alone and with a neighbouring defect", "what_changes": "the neighbour", "about": "These values are gathered from the members' own records, and the series may have further members that aren't given here. A pair of members is compared in the methods that have both. The methods disagree on it if two put it in opposite orders, each by more than any stated margin, and it's otherwise too close to tell if one is within that margin. Signs are counted likewise. A percentage is null where the mean size is within the margin. Agreement between methods doesn't show that they're right.", "quantities": [{"quantity": "the level above the valence band, in eV", "methods_and_checks": ["DFT, in supercells of 120 to 224 sites, with the screened hybrid HSE06, r²SCAN with 1/ε∞ of exact exchange (DD-r²SCAN), the middle-range hybrid HISS and plain r²SCAN. Each has its own band edges and its own curves, along the line between the two charges' minima. A small v is a vacancy. HSE06's levels passed their lab check, missing 55 measured ones, mostly in Si, Ge and GaN, by 0.13 eV on average (10% of the gap), while HISS's and r²SCAN's failed it. HSE06's differences within a host missed by 0.14 eV, nearly their own mean size, its only three in oxides were about 0.4 eV too shallow, and no gate oxide or silicon nitride was checked."], "members": [{"member": "Co_i", "note": "Its own record has further notes. It's outside the gap in HISS.", "HSE06": 1.12, "DD-r²SCAN": 0.99, "HISS": 1.51, "r²SCAN": 0.55}, {"member": "C_Si–Co_i", "note": "Its own record has further notes. It's outside the gap in r²SCAN.", "HSE06": 0.55, "DD-r²SCAN": 0.39, "HISS": 0.94, "r²SCAN": -0.01}, {"member": "Zn_Si–Co_i", "note": "Its own record has further notes. It's outside the gap in r²SCAN.", "HSE06": 0.08, "DD-r²SCAN": 0.07, "HISS": 0.19, "r²SCAN": -0.04}], "agreement": {"margin": 0.03, "all methods": {"on_each_member's_sign": {"agree": 1, "disagree": 1, "too_close_to_tell": 1}, "on_each_pair's_order": {"agree": 2, "disagree": 0, "too_close_to_tell": 1}}, "DD-r²SCAN against HSE06": {"on_each_member's_sign": {"agree": 3, "disagree": 0}, "on_each_pair's_order": {"agree": 3, "disagree": 0}, "mean_absolute_difference_as_percent_of_the_mean_size": 17.1, "mean_absolute_difference_in_changes_between_members_as_percent_of_their_mean_size": 14.4}, "HISS against HSE06": {"on_each_member's_sign": {"agree": 3, "disagree": 0}, "on_each_pair's_order": {"agree": 3, "disagree": 0}, "mean_difference": 0.297, "mean_absolute_difference_as_percent_of_the_mean_size": 50.9, "mean_absolute_difference_in_changes_between_members_as_percent_of_their_mean_size": 26.9}, "r²SCAN against HSE06": {"on_each_member's_sign": {"agree": 1, "disagree": 1, "too_close_to_tell": 1}, "on_each_pair's_order": {"agree": 2, "disagree": 0, "too_close_to_tell": 1}, "mean_difference": -0.417, "mean_absolute_difference_as_percent_of_the_mean_size": 71.4, "mean_absolute_difference_in_changes_between_members_as_percent_of_their_mean_size": 43.3}}}, {"quantity": "the mean of the two charges' relaxation energies, in eV", "methods_and_checks": ["DFT, in supercells of 120 to 224 sites, with the screened hybrid HSE06, r²SCAN with 1/ε∞ of exact exchange (DD-r²SCAN), the middle-range hybrid HISS and plain r²SCAN. Each has its own band edges and its own curves, along the line between the two charges' minima. A small v is a vacancy. These missed their lab check: 20 in HSE06, mostly in GaN, were too large by 0.17 eV on average (53% of their mean), as an offset and not a factor, though changes within a host were good to 28%."], "members": [{"member": "Co_i", "note": "Its own record has further notes.", "HSE06": 0.12, "HISS": 0.16, "r²SCAN": 0.04}, {"member": "C_Si–Co_i", "note": "Its own record has further notes. r²SCAN's rests on an extended curve.", "HSE06": 0.34, "DD-r²SCAN": 0.32, "HISS": 0.37, "r²SCAN": 0.21}, {"member": "Zn_Si–Co_i", "note": "Its own record has further notes. DD-r²SCAN's and r²SCAN's rest on an extended curve.", "DD-r²SCAN": 0.09, "HISS": 0.15, "r²SCAN": 0.03}]}, {"quantity": "the classical barrier to capturing an electron, in eV, where the level is in the gap and the curves give one under 2.5", "methods_and_checks": ["DFT, in supercells of 120 to 224 sites, with the screened hybrid HSE06, r²SCAN with 1/ε∞ of exact exchange (DD-r²SCAN), the middle-range hybrid HISS and plain r²SCAN. Each has its own band edges and its own curves, along the line between the two charges' minima. A small v is a vacancy. These missed their lab check: half of 16 in HSE06 were 0.12 to 2.3 eV where the measured activation energy is under 0.09, so a high one doesn't show that the real capture is slow."], "members": [{"member": "Co_i", "note": "Its own record has further notes. r²SCAN's rests on an extended curve.", "HSE06": 0.02}, {"member": "C_Si–Co_i", "note": "Its own record has further notes. DD-r²SCAN's rests on an extended curve.", "HSE06": 0.04, "HISS": 0.01}, {"member": "Zn_Si–Co_i", "note": "Its own record has further notes. HSE06's is 1.6 to over 2.5, by where the extension begins. HISS's rests on an extended curve. In HSE06 the range of the electron's barrier includes an extension from a point at which two orbitals seem to mix, which tends to be too high."}]}, {"quantity": "the classical barrier to capturing a hole, in eV, where the level is in the gap and the curves give one under 2.5", "methods_and_checks": ["DFT, in supercells of 120 to 224 sites, with the screened hybrid HSE06, r²SCAN with 1/ε∞ of exact exchange (DD-r²SCAN), the middle-range hybrid HISS and plain r²SCAN. Each has its own band edges and its own curves, along the line between the two charges' minima. A small v is a vacancy. These missed their lab check: half of 16 in HSE06 were 0.12 to 2.3 eV where the measured activation energy is under 0.09, so a high one doesn't show that the real capture is slow."], "members": [{"member": "Co_i", "note": "Its own record has further notes. HSE06's is 1.9 to over 2.5, by where the extension begins."}, {"member": "C_Si–Co_i", "note": "Its own record has further notes. HSE06's and DD-r²SCAN's rest on an extended curve.", "DD-r²SCAN": 0.03}, {"member": "Zn_Si–Co_i", "note": "Its own record has further notes. DD-r²SCAN's and HISS's rest on an extended curve.", "HSE06": 0.0, "DD-r²SCAN": 0.0, "HISS": 0.01}]}]}